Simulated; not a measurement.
{"formula": "FeOsO4", "space_group": "I4_1md", "property": "lattice thermal conductivity", "of": {"temperature_K": 600}, "method": {"name": "the phonons' Boltzmann equation with three-phonon, four-phonon and isotope scattering but none by spins, and wave-like tunnelling between branches, on forces from r²SCAN+U", "program": "The DFT code, phono3py 4.13 and FourPhonon 1.3, with our own scripts for the force constants", "known_error": "In our test of r²SCAN near 300 K on 44 crystals that are bonded in three dimensions, it lay typically 13% above single crystals' measured values and 50% above polycrystals', and one in ten was off by a factor of 2. None of those was a metal or a magnet, or held hydrogen."}, "notes": ["Fe and Os are ordered here on sites with like surroundings, over which a real sample may mix them at random. The conductivity is the ordered model's. Scattering by disorder is left out, so the disordered alloy's may be several times lower, above all where it mixes unlike masses.", "The conductivity is a mean over directions, for the perfect lattice as it is at 0 K, whether or not that survives to this temperature.", "The force constants were fitted to the forces in 118 randomly displaced supercells, without the long-range forces of Born charges, for which the crystal's gap in r²SCAN+U is too narrow.", "The forces are those of the antiferromagnetic state that was calculated, at 0 K. Heat that the spins carry is left out, and so is their scattering of phonons. That scattering would lower the lattice's part, above all where the spins are disordered. In our test at 300 K, MnF₂, MnO and MnTe, and NiO and Fe₂O₃ with a U, came out at 0.7 to 1.4 times their measured conductivities, but Cr₂O₃ at 3.4 times.", "The strongest bonds set the cubic forces' share, which says little of a loosely held atom.", "The carriers' medians are weighted by the heat that each mode carries, and that of the free path needn't be the product of the other two. These medians follow whichever modes still carry the heat, so more scattering can raise them.", "Branches are counted from the lowest at each wavevector.", "The phonons' mesh has 686 wavevectors, and a listed mode's share of the heat is that of all its equivalent wavevectors together. The modes nearest Γ also stand for the longer waves that the mesh misses, so their shares, and those of the lowest frequencies, depend on the mesh.", "Tunnelling between branches is in the conductivity, and is left out of the shares of the heat and of the medians.", "The heat capacity and the diffusivity too are the vibrations' alone.", "Wavevectors q are in the reciprocal axes of the conventional cell.", "The values leave out spin–orbit coupling.", "The remaining notes are on the crystal's structure and ground state.", "The ground state's two gaps alone don't show whether spin–orbit coupling has inverted the bands.", "The magnetic orders were compared without spin–orbit coupling, which is strong on Os, and can change which is lowest.", "r²SCAN+U can choose the wrong magnetic order, or give one to a crystal that really has none."], "caution": "The crystal's structure or ground state is in some doubt; see the notes after the results.", "values": {"conductivity_W_per_m_K": 7.5, "conductivity_by_axis_W_per_m_K": {"a": 7.4, "b": 7.4, "c": 7.5}, "isotopically_pure_conductivity_W_per_m_K": 7.5, "conductivity_in_100_nm_grains_W_per_m_K": 5.2, "frequency_below_which_heat_is_carried_in_100_nm_grains_cm-1": {"50%": 87, "90%": 237}, "percent_of_heat_by_the_lowest_three_branches_in_100_nm_grains": 74, "lattice_thermal_diffusivity_mm2_per_s": 2.1, "isochoric_heat_capacity_MJ_per_m3_K": 3.58, "heat_carriers": {"median_free_path_nm": 31, "median_speed_km_per_s": 3.2, "median_lifetime_ps": 8.6, "percent_of_heat_capacity_that_carries_half_the_heat": 0.85}, "frequency_below_which_heat_is_carried_cm-1": {"50%": 74, "90%": 186}, "percent_of_heat_by_frequency_cm-1": {"0 to 50": 24, "50 to 100": 48, "100 to 150": 14, "150 to 200": 6, "200 to 250": 3, "250 to 300": 1, "300 to 350": 1, "over 350": 4}, "percent_of_heat_by_branch": {"1": 40, "2": 24, "3": 18, "4": 2, "5": 3, "6": 3, "7 to 36": 11}, "modes_that_carry_the_most_heat": [{"branch": 1, "at": "q = (1/7, 0, 0)", "equivalent_wavevectors": 4, "frequency_cm-1": 17, "speed_km_per_s": 2.3, "lifetime_ps": 200, "percent_of_heat": 5.0}, {"branch": 3, "at": "q = (1/7, 0, 1/7)", "equivalent_wavevectors": 8, "frequency_cm-1": 74, "speed_km_per_s": 6.5, "lifetime_ps": 11, "percent_of_heat": 3.9}, {"branch": 2, "at": "q = (1/7, 0, 0)", "equivalent_wavevectors": 4, "frequency_cm-1": 27, "speed_km_per_s": 3.6, "lifetime_ps": 62, "percent_of_heat": 3.8}, {"branch": 1, "at": "q = (1/7, 0, 1/7)", "equivalent_wavevectors": 8, "frequency_cm-1": 33, "speed_km_per_s": 3.2, "lifetime_ps": 41, "percent_of_heat": 3.7}, {"branch": 3, "at": "q = (1/7, 0, 0)", "equivalent_wavevectors": 4, "frequency_cm-1": 54, "speed_km_per_s": 7.1, "lifetime_ps": 11, "percent_of_heat": 2.6}, {"branch": 3, "at": "q = (0, 0, 1/7)", "equivalent_wavevectors": 2, "frequency_cm-1": 55, "speed_km_per_s": 6.9, "lifetime_ps": 20, "percent_of_heat": 2.4}, {"branch": 3, "at": "q = (1/7, 1/7, 1/7)", "equivalent_wavevectors": 8, "frequency_cm-1": 83, "speed_km_per_s": 5.9, "lifetime_ps": 8.7, "percent_of_heat": 2.3}, {"branch": 3, "at": "q = (1/7, 1/7, 0)", "equivalent_wavevectors": 4, "frequency_cm-1": 61, "speed_km_per_s": 5.7, "lifetime_ps": 16, "percent_of_heat": 2.1}], "heat_capacity_weighted_anharmonic_linewidth_percent_of_frequency": 3.2, "cubic_forces_at_classical_thermal_displacements_percent_of_harmonic": 21, "four_phonon_percent_of_heat_carrying_phonons_scattering": 8, "tunnelling_percent_of_conductivity": 6}, "structure": {"cell": {"a": 6.481, "c": 6.088}, "sites": [["Fe", "4a", 0, 0, 0], ["Os", "4a", 0, 0, 0.4872], ["O", "8b", 0, 0.198, 0.2507], ["O", "8b", 0, 0.1982, 0.7312]], "relaxed_in": "r²SCAN+U (U = 2.5 eV on Fe)", "starting_structure": "a calculated one from the Open Quantum Materials Database"}, "ground_state": {"method": "r²SCAN+U", "program": "dft", "energy_above_hull_meV_per_atom": 6, "magnetic_order": "antiferromagnetic"}, "notes_on_the_results": {"notes": ["The conductivity would be 8% higher without four-phonon scattering, and 1% higher in the relaxation-time approximation.", "Our own correction for the longest sound waves, which phono3py's mesh samples poorly, gives 13% of the conductivity.", "The grains' walls are taken to scatter every phonon. The conductivity in grains includes 0.46 W/(m K) of tunnelling, which was calculated again with the walls' scattering added to the modes' widths.", "Tunnelling isn't calculated again for the mean values without four-phonon scattering and with one isotope of each element, but is held at 0.46 W/(m K).", "By the fitted force constants, the lowest optical mode at Γ is 129 cm⁻¹, moving the atoms mostly perpendicular to c, with 50% of its kinetic energy on Fe, 38% on Os and 13% on O; and the lowest mode of the waves that double the cell, at q = (1/2, 0, 1/2), is 86 cm⁻¹, moving the atoms mostly perpendicular to c, with 80% of its kinetic energy on Os and 12% on O. A mode can be low because its atoms are heavy, so these shares needn't show which atom is held most loosely.", "A separate calculation of its harmonic spectrum, by frozen waves, found no imaginary mode at its own wavevectors.", "The remaining notes are on the crystal's structure and ground state.", "The crystal lies 6 meV per atom above another structure of this formula, one from our own calculations in space group P2_12_12.", "The crystal has moments on Os, which has no U, and in our tests on such compounds so narrow a gap in r²SCAN+U was typically a seventh of HSE06's."]}, "run_times": {"this_property": ["Drawing of randomly displaced supercells: 3 s on 4 vCPUs (AMD EPYC).", "r²SCAN+U single point, 122 runs (spin-polarised): from 22 s (36 atoms, 45 k-points) to 5.8 min (60 atoms, 96 k-points) on 16 vCPUs, summing to 2.9 h.", "phono3py and FourPhonon, phonon Boltzmann transport with three-phonon scattering and randomly sampled four-phonon processes, after a fit of force constants to given forces (12 atoms, 686 three-phonon q-points): 4.1 min on 16 vCPUs (AMD EPYC).", "Together these used 48 vCPU-hours."]}}